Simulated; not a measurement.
{"formula": "Ag2PdRuF8", "space_group": "P-1", "property": "effective masses", "method": {"name": "r²SCAN without spin–orbit coupling or phonons, as the bare bands' conductivity masses, averaged over each edge's carriers at 300 K", "program": "The DFT code and BoltzTraP2 26.3.1", "known_error": "We have no test on magnets or on bands as narrow as its electrons' and holes', whose masses depend strongly on the functional, and whose real carriers often hop as small polarons."}, "notes": ["A carrier's mass is the harmonic mean over directions.", "The distance to the next band is the least at one k-point, among the states within 0.1 eV of the edge.", "The moments are held in their order, which a real crystal may have lost at 300 K. Another order, even of nearly the same energy, can halve or double a heavy mass.", "Values are capped at 50 mₑ. A heavier mass is only rough, and the interpolation's noise can make it far too light.", "The remaining notes are on the crystal's structure and ground state.", "r²SCAN can choose the wrong magnetic order, or give one to a crystal that really has none."], "caution": "Some of these results are doubtful; see the notes after them.", "values": {"electron_mass_mₑ": "over 50", "electron_masses_by_direction_mₑ": {"at 10° from the normal to the ac plane": "over 50", "at 10° from [10−1]": "over 50", "at 24° from [101]": "over 50"}, "electron_density_of_states_mass_mₑ": 27, "effective_density_of_conduction_states_at_300_K_per_cm3": 3.5e+21, "distance_to_the_next_conduction_band_of_its_spin_eV": 0.19, "hole_mass_mₑ": 9.8, "hole_masses_by_direction_mₑ": {"at 8° from [1−10]": 4.6, "at 9° from the normal to the ab plane": 13, "at 6° from [110]": "over 50"}, "hole_density_of_states_mass_mₑ": 13, "effective_density_of_valence_states_at_300_K_per_cm3": 1.1e+21, "distance_to_the_next_valence_band_of_its_spin_eV": 0.0}, "structure": {"cell": {"a": 4.75, "b": 5.235, "c": 7.03, "alpha": 87.22, "beta": 90.59, "gamma": 87.19}, "sites": [["Ag", "2i", 0.4451, 0.5186, 0.7444], ["Pd", "1a", 0, 0, 0], ["Ru", "1b", 0, 0, 0.5], ["F", "2i", 0.148, 0.1227, 0.7407], ["F", "2i", 0.1112, 0.2962, 0.3497], ["F", "2i", 0.3007, 0.7296, 1.0144], ["F", "2i", 0.3385, 0.8036, 0.4614]], "relaxed_in": "r²SCAN", "starting_structure": "a calculated one from the Alexandria database"}, "ground_state": {"method": "r²SCAN", "program": "dft", "energy_above_hull_meV_per_atom": 36, "magnetic_order": "antiferromagnetic"}, "notes_on_the_results": {"notes": ["Electrons: 190 mₑ at 10° from the normal to the ac plane, 460 at 10° from [10−1] and 790 at 24° from [101], with a harmonic mean of 340. Their density-of-states mass, with all bands and valleys, is 27.0 mₑ. At the edge's own wavevector, the next band of its spin lies 0.22 eV higher. Among the states within 0.1 eV of the edge, that vertical distance falls to about 0.19 eV.", "Holes: 4.61 mₑ at 8° from [1−10], 13.2 at 9° from the normal to the ab plane and 69 at 6° from [110], with a harmonic mean of 9.77. Their density-of-states mass, with all bands and valleys, is 12.8 mₑ. At the edge's own wavevector, the next band of its spin lies 0.18 eV lower. Among the states within 0.1 eV of the edge, that vertical distance falls to zero.", "The gap of these bands, 0.72 eV, is well under HSE06's, 2.20, so their edges may be other states than the real ones, or have other shapes.", "The magnetic cell is twice as large as the crystal's primitive cell. That folds the bands, so the next band can be the same one, brought from another wavevector.", "The remaining notes are on the crystal's structure and ground state.", "Without a U, the gap in r²SCAN of a compound with moments on an open d shell can be several times too narrow.", "The ground state leaves out spin–orbit coupling, which is strong on Ru, and can change or remove the moments, and with them the order and any gap."]}, "run_times": {"this_property": ["r²SCAN single point with band energies, 6 runs (24 atoms, 112 k-points, spin-polarised): from 51 s (bands at 2 k-points) to 2.2 min (bands at 320 k-points) on 16 vCPUs (AMD EPYC), summing to 9.7 min.", "BoltzTraP2, band interpolation and Boltzmann transport (24 atoms, 20 bands, 616 irreducible k-points): 16 s on 4 vCPUs (AMD EPYC).", "Together these used 2.6 vCPU-hours."]}}